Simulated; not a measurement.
{"formula": "Ba2SrTeO6", "space_group": "Fm-3m", "property": "relaxed structure and formation energy", "method": {"name": "r²SCAN", "program": "dft", "known_error": "On oxides and halides in our tests, it missed measured formation enthalpies by 0.07 eV per atom and volumes by 1% on average. Its competing phases and elements may have used any of our builds. Put on one zero, their energies agreed within 0.13 meV per atom in nine of ten, but about one magnetic run in fifty ended in another state."}, "notes": ["A learned potential took the relaxation's first steps, and DFT finished it. No distortion of lower symmetry was looked for, except any that an order of spins or orbitals brings, so the crystal may be unstable against one.", "The values with spin–orbit coupling rest on a further run, with no atom moved. All the others leave it out.", "The hull is built from a list of measured and predicted phases of these elements, in the same method. Most of those were relaxed by a learned potential and then loosely by DFT, which in a few left the potential's cell as it was.", "The formation energy is relative to bcc Ba, fcc Sr (ferromagnetic in r²SCAN, unlike the real metal; the moments lower that metal by about 8 meV per Sr atom), trigonal Te and O₂ molecules.", "The gap in r²SCAN is typically 20 to 30% too narrow, by our tests."], "values": {"formation_energy_eV_per_atom": -2.554, "energy_above_hull_meV_per_atom": 8, "cohesive_energy_eV_per_atom": 5.07, "band_gap_eV": 4.3, "gap_is_direct": true, "least_direct_gap_eV": 4.3, "density_g_per_cm3": 6.11, "volume_Å3_per_atom": 15.93, "magnetic_order": "none", "formation_energy_with_spin_orbit_eV_per_atom": -2.547, "band_gap_with_spin_orbit_eV": 4.3, "least_direct_gap_with_spin_orbit_eV": 4.3, "dimensions_of_bonding": 3, "is_polar": false, "nearest_neighbours_Å": {"Te–O": 1.93, "Sr–O": 2.38, "Ba–O": 3.05}, "neighbours": {"Ba": "12 O at 3.05 Å [BaO₁₂ cuboctahedron]", "Sr": "6 O at 2.38 Å [SrO₆ octahedron]", "Te": "6 O at 1.93 Å [TeO₆ octahedron]", "O": "1 Te at 1.93 Å, 1 Sr at 2.38 Å and 4 Ba at 3.05 Å"}, "shortest_distances_of_other_pairs_Å": {"Ba–Sr": 3.73}, "lowest_mixture_of_other_formulas": [{"formula": "Ba3TeO6", "space_group": "P-1", "share_of_atoms": 0.667, "formation_energy_eV_per_atom": -2.497, "structure_is_by_analogy": true}, {"formula": "Sr3TeO6", "space_group": "P-1", "share_of_atoms": 0.333, "formation_energy_eV_per_atom": -2.558, "structure_is_from": "the Materials Project"}], "energy_above_that_mixture_meV_per_atom": -37}, "structure": {"cell": {"a": 8.605}, "sites": [["Ba", "8c", 0.25, 0.25, 0.25], ["Sr", "4a", 0, 0, 0], ["Te", "4b", 0.5, 0.5, 0.5], ["O", "24e", 0.2761, 0, 0]], "relaxed_in": "r²SCAN", "before_relaxation": {"source": "a calculated one from the Open Quantum Materials Database", "space_group": "Fm-3m", "cell": {"a": 8.598}, "sites": [["Ba", "8c", 0.25, 0.25, 0.25], ["Sr", "4a", 0, 0, 0], ["Te", "4b", 0.5, 0.5, 0.5], ["O", "24e", 0.2744, 0, 0]]}}, "notes_on_the_results": {"notes": ["Through its 12 O, Ba shares faces with 6 Ba, 4 Sr and 4 Te, and corners with 12 Ba. Through its 6 O, Sr shares faces with 8 Ba, and corners with 6 Te. Through its 6 O, Te shares faces with 8 Ba, and corners with 6 Sr.", "The crystal lies 8 meV per atom above another structure of this formula, one from the Materials Project in space group R-3. That structure has a formation energy of −2.562 eV per atom and 15.9 Å³ per atom, and is listed with 10 atoms in its primitive cell. On its own mesh of k-points, that structure's gap is 4.2 eV in r²SCAN. The Materials Project or the COD lists a sample in that space group.", "No moments survive from a start with parallel spins.", "The band gap is direct, at Γ."]}, "run_times": {"relaxation_and_ground_state": ["The learned potential PET-MAD, first guess at the structure, which DFT may not use (10 atoms): 20 s on 4 vCPUs (AMD EPYC).", "r²SCAN single point, 3 runs (10 atoms): from 5 s (4×4×4 k-mesh) to 8 s (6×6×6 k-mesh) on 4 vCPUs (AMD EPYC), summing to 20 s.", "r²SCAN relaxation (10 atoms, 4×4×4 k-mesh, 4 steps): 7 s on 4 vCPUs (AMD EPYC).", "r²SCAN single point with band energies, 2 runs (10 atoms, 4×4×4 k-mesh): 5 s (bands at 2 k-points) and 8 s (bands at 32 k-points) on 4 vCPUs (AMD EPYC).", "r²SCAN+SOC single point with band energies (10 atoms, 4×4×4 k-mesh, bands at 7 k-points): 12 s on 4 vCPUs (AMD EPYC).", "Together these used 4.8 vCPU-minutes."]}}